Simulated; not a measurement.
{"formula": "NaLi2CeSb2", "space_group": "P-3m1", "property": "relaxed structure and formation energy", "method": {"name": "r²SCAN", "program": "dft", "known_error": "On compounds other than oxides and halides in our tests, it missed measured formation enthalpies by 0.06 eV per atom and volumes by 1.6% on average. Its competing phases and elements may have used any of our builds. Put on one zero, their energies agreed within 0.13 meV per atom in nine of ten, but about one magnetic run in fifty ended in another state."}, "notes": ["A learned potential took the relaxation's first steps, and DFT finished it. No distortion of lower symmetry was looked for, except any that an order of spins or orbitals brings, so the crystal may be unstable against one.", "The values with spin–orbit coupling rest on a further run, with no atom moved and the spins started along c. All the others leave it out.", "The hull is built from a list of measured and predicted phases of these elements, in the same method. Most of those were relaxed by a learned potential and then loosely by DFT, which in a few left the potential's cell as it was.", "The formation energy is relative to bcc Na, bcc Li, fcc Ce and rhombohedral Sb.", "Our list of phases has no other structure of this formula, so none was compared.", "r²SCAN leaves the 4f electron of trivalent Ce at the Fermi level, which can make an insulator a metal. A partly filled 4f shell has several states in r²SCAN, and a calculation can end in one that is up to 0.1 eV per atom above the lowest.", "Its gap is called direct or indirect in the zone of the magnetic cell, which is twice as large as the crystal's primitive cell and folds its bands.", "In our tests on intermetallic compounds and pnictides of trivalent Ce, HSE06 narrowed the gap in over a third, and widened it in most others. So the gap in r²SCAN can be too wide as well as too narrow.", "With spin–orbit coupling a gap in r²SCAN is usually too narrow, so it needn't be nearer the real one than the gap without.", "r²SCAN can choose the wrong magnetic order, or give one to a crystal that really has none.", "The moment on Ce is the spin alone, without the orbital moment, which opposes the spin and is usually larger."], "structure": {"cell": {"a": 4.71, "c": 7.582}, "sites": [["Na", "1a", 0, 0, 0], ["Li", "2d", "1/3", "2/3", 0.1568], ["Ce", "1b", 0, 0, 0.5], ["Sb", "2d", "1/3", "2/3", 0.7479]], "relaxed_in": "r²SCAN", "before_relaxation": {"source": "a calculated one, made by putting other elements into a structure from the Materials Project or the Crystallography Open Database and relaxing it with the learned potential PET-OMat", "space_group": "P-3m1", "cell": {"a": 4.711, "c": 7.579}, "sites": [["Na", "1a", 0, 0, 0], ["Li", "2d", "1/3", "2/3", 0.1618], ["Ce", "1b", 0, 0, 0.5], ["Sb", "2d", "1/3", "2/3", 0.746]]}}, "values": {"formation_energy_eV_per_atom": -0.969, "energy_above_hull_meV_per_atom": 0, "cohesive_energy_eV_per_atom": 3.18, "band_gap_eV": 0.77, "gap_is_direct": false, "least_direct_gap_eV": 0.82, "density_g_per_cm3": 4.79, "volume_Å3_per_atom": 24.28, "magnetic_order": "antiferromagnetic", "kind_of_order_is_decided_in_this_method": true, "net_moment_μB_per_formula_unit": 0.0, "formation_energy_with_spin_orbit_eV_per_atom": -0.968, "band_gap_with_spin_orbit_eV": 0.66, "dimensions_of_bonding": 3, "is_polar": false, "nearest_neighbours_Å": {"Li–Sb": 2.81, "Na–Li": 2.97, "Ce–Sb": 3.31}, "neighbours": {"Na": "6 Li at 2.97 Å, 6 Sb at 3.32 Å and 2 Ce at 3.79 Å", "Li": "4 Sb (3 at 2.81 and 1 at 3.10 Å), 3 Na at 2.97 Å, 3 Li at 3.61 Å and 3 Ce at 3.76 Å", "Ce": "6 Sb at 3.31 Å, 6 Li at 3.76 Å and 2 Na at 3.79 Å", "Sb": "4 Li (3 at 2.81 and 1 at 3.10 Å), 3 Ce at 3.31 Å and 3 Na at 3.32 Å"}, "lowest_mixture_of_other_formulas": [{"formula": "Li3CeSb2", "space_group": "P-3m1", "share_of_atoms": 0.667, "formation_energy_eV_per_atom": -0.998, "structure_is_from": "the Materials Project"}, {"formula": "Na3Sb", "space_group": "P6_3/mmc", "share_of_atoms": 0.222, "formation_energy_eV_per_atom": -0.577, "structure_is_from": "the Materials Project"}, {"formula": "CeSb", "space_group": "Fm-3m", "share_of_atoms": 0.111, "formation_energy_eV_per_atom": -1.414, "structure_is_from": "the Materials Project"}], "energy_above_that_mixture_meV_per_atom": -18}, "run_times": {"relaxation_and_ground_state": ["r²SCAN single point, 8 runs (spin-polarised): from 9 s (6 atoms, 75 k-points) to 45 s (6 atoms, 384 k-points) on 4 vCPUs (AMD EPYC), summing to 2.9 min.", "r²SCAN single point (12 atoms, 160 k-points, spin-polarised): 36 s on 16 vCPUs (AMD EPYC).", "r²SCAN relaxation (6 atoms, 196 k-points, spin-polarised, 6 steps): 31 s on 16 vCPUs (AMD EPYC).", "r²SCAN single point (6 atoms, 108 k-points, light settings): 3 s on 4 vCPUs (AMD EPYC).", "r²SCAN single point with band energies, 2 runs (12 atoms, 160 k-points, spin-polarised): 38 s (bands at 25 k-points) and 48 s (bands at 154 k-points) on 16 vCPUs (AMD EPYC).", "r²SCAN single point with band energies (12 atoms, 48 k-points, bands at 12 k-points, spin-polarised): 50 s on 4 vCPUs (AMD EPYC).", "r²SCAN+SOC single point with band energies, 2 runs (12 atoms, 48 k-points): 2.9 min (bands at 12 k-points) and 5.5 min (with a search for the band edges over many further k-points) on 16 vCPUs (AMD EPYC).", "Together these used 3.2 vCPU-hours."]}}